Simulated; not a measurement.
{"formula": "YGe3", "space_group": "Cmcm", "property": "surface energy and work function", "of": {"face": "(1 1 0)", "termination": "Y, with Ge at 0.43 Å beneath it as cut"}, "method": {"name": "r²SCAN on a slab", "program": "dft", "known_error": "In our r²SCAN tests, work functions were 0.2 eV too low on average and up to 0.7 (37 faces of 16 crystals), and five elements' mean surface energies within 21% of measurement; compounds' are untested."}, "notes": ["The surface stress is rough: in our test on one face of a metal, it went from 0.8 to 1.9 N/m with the mesh and the thickness.", "The cut breaks 19.1 Y–Ge (2.97 to 3.26 Å) and 9.6 Ge–Ge (2.80 Å) bonds per nm², for the two new faces together.", "The slab is bare and stoichiometric. A learned potential (PET-OMat) chose its cut and starting positions, from which r²SCAN relaxed it. A reconstruction may have been missed, and no other thickness was tried."], "values": {"surface_energy_J_per_m2": 1.14, "work_function_eV": 3.13, "tensile_surface_stress_averaged_over_directions_N_per_m": -0.1, "outer_atoms_move_out_from_slab_middle_A": {"Y": -0.22}}, "structure": {"cell": {"a": 4.022, "b": 21.1, "c": 3.899}, "sites": [["Y", "4c", 0, 0.0839, 0.25], ["Ge", "4c", 0, 0.4623, 0.25], ["Ge", "4c", 0, 0.6905, 0.25], ["Ge", "4c", 0, 0.8075, 0.25]], "relaxed_in": "r²SCAN", "starting_structure": "a calculated one from the Materials Project", "slab": {"atoms": 24, "thickness_A": 11.9, "surface_cell": {"a": 3.9, "b": 10.74, "gamma": 90.0}}}, "ground_state": {"method": "r²SCAN", "program": "dft", "energy_above_hull_meV_per_atom": 43, "magnetic_order": "none"}, "run_times": {"this_property": ["The learned potential PET-OMat, first guess at the structure, which DFT may not use (8 atoms): 13 s on 4 vCPUs (Intel Xeon).", "The learned potential PET-OMat, screening and relaxations of candidate slabs, 3 runs (at most 112 atoms): from 23 s (1 face) to 3.2 min (14 faces) on 16 vCPUs, summing to 4.3 min.", "r²SCAN relaxation in a fixed cell, 3 runs (cell with vacuum): from 3.2 min (24 atoms, 40 k-points, 6 steps) to 3.8 min (32 atoms, 28 k-points, 5 steps) on 16 vCPUs, summing to 10 min.", "r²SCAN single point, 6 runs: from 14 s (8 atoms, 1,428 k-points) to 77 s (32 atoms, 50 k-points, cell with vacuum) on 16 vCPUs, summing to 3.8 min.", "Together these used 4.9 vCPU-hours.", "These runs were for 3 cuts of its faces together."]}}